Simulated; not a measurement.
{"formula": "RbHBrF", "space_group": "Cm", "property": "spin–orbit splittings at the band edges", "method": {"name": "r²SCAN with spin–orbit coupling", "program": "dft", "known_error": "In our tests on 11 semiconductors with no atom heavier than tellurium, r²SCAN's split-off energies were typically 5% under the measured ones (in Carrier and Wei, arXiv:cond-mat/0403409), while its gaps are usually too narrow, and its spin splittings have had only one test against measurement (Sakano et al., arXiv:1205.3005)."}, "notes": ["The bands, and so the gap, were made self-consistent with spin–orbit coupling, with no atom moved.", "The remaining notes are on the crystal's structure and ground state.", "The gap of a halide in r²SCAN+rVV10 is typically 25 to 35% too narrow, by our tests."], "caution": "Some of these results are doubtful; see the notes after them.", "structure": {"cell": {"a": 7.741, "b": 5.161, "c": 4.591, "beta": 90.57}, "sites": [["Rb", "2a", 0, 0, 0], ["H", "2a", 0.4349, 0, 0.2901], ["Br", "2a", 0.6491, 0, 0.5384], ["F", "2a", 0.3497, 0, 0.1315]], "relaxed_in": "r²SCAN+rVV10", "starting_structure": "a calculated one from the Alexandria database"}, "values": {"r²SCAN_gap_without_the_coupling_eV": 5.3, "r²SCAN_gap_with_the_coupling_eV": 5.19, "valence_top_at": "Γ", "conduction_bottom_at": "Γ", "valence_spin_splitting_meV": 0, "valence_spin_splitting_coefficient_α_eV_Å": "under 0.05", "conduction_spin_splitting_meV": 0, "conduction_spin_splitting_coefficient_α_eV_Å": "under 0.05"}, "ground_state": {"method": "r²SCAN+rVV10", "program": "dft", "energy_above_hull_meV_per_atom": 1, "magnetic_order": "none"}, "notes_on_the_results": {"notes": ["Without the coupling, the valence edge at Γ has three levels within 414 meV. With it, the second pair of levels there lies 211 meV lower than the first, and the third 671 meV lower. The closest fit to one threefold level has a split-off energy of 468 meV. That doesn't count as a value, since levels so far apart may be unrelated, and fit by chance.", "Without the coupling, the conduction edge isn't a threefold level that lies clear of the other bands, so it gets no split-off energy.", "Spins at the valence edge: the band's two branches lie within 1 meV of each other. Near Γ they have no splitting that is linear in k, or one with a coefficient under 0.05 eV Å. The fit gives about 0.021, which is too small to be resolved here.", "Spins at the conduction edge: the band's two branches lie within 1 meV of each other. Near Γ they have no splitting that is linear in k, or one with a coefficient under 0.05 eV Å. The fit gives about 0.024, which is too small to be resolved here."]}, "run_times": {"this_property": ["r²SCAN single point, 2 runs (4 atoms): 5 s (90 k-points) and 10 s (392 k-points) on 4 vCPUs (Intel Xeon).", "r²SCAN single point with band energies, 2 runs (4 atoms, 90 k-points): 3 s (bands at 5 k-points) and 11 s (bands at 164 k-points) on 4 vCPUs.", "r²SCAN+SOC single point with band energies (4 atoms, 90 k-points, with a search for the band edges over many further k-points): 13 s on 16 vCPUs (Intel Xeon).", "Together these used 5.4 vCPU-minutes."]}}